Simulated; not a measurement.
{"formula": "BaCaPtAl", "space_group": "R3m", "property": "one free layer's structure and bands, and the energy to peel it off the crystal", "method": {"name": "r²SCAN+rVV10", "program": "dft", "known_error": "In our tests its exfoliation energies lay within the wide scatter of measurements for three crystals and 35% under the one measurement for a fourth, and of gapless layers only graphene has been compared, whose work function it put 0.3 eV too low."}, "notes": ["Energies are for each Å² that the layer has in the crystal.", "The layer is polar, so its work functions are for its lower face and then its upper one, by the heights in its structure.", "The layer's values leave out spin–orbit coupling.", "The layer was relaxed with about 14 Å of vacuum between its images, keeping its symmetry, and wasn't tested for distortions or unstable vibrations. Its cell is converged to about 0.3% by its stress, with any steps made between relaxations in fixed cells.", "The space group and the ground state are the bulk crystal's, as are the sizes of the errors in the later notes, though their warnings about the method hold for the layer too."], "caution": "Some of these results are doubtful; see the notes after them.", "values": {"exfoliation_energy_meV_per_Å2": 39.1, "exfoliation_energy_meV_per_atom": 157, "exfoliation_energy_from_a_better_stacking_meV_per_Å2": 40.0, "layer_band_gap_eV": 0.0, "layer_states_at_fermi_level_per_eV_per_atom": 0.88, "layer_work_function_eV": [2.73, 2.54], "layer_step_in_vacuum_level_eV": 0.19, "layer_magnetic_order": null, "layer_thickness_between_outermost_nuclei_Å": 3.94, "layer_strain_when_freed_percent": 2.4, "layer_spacing_in_the_crystal_Å": 8.12, "shortest_contact_between_layers_Å": 4.55}, "structure": {"free_layer": {"layer_group_in_its_standard_setting": "p3m1", "cell": {"a": 4.413, "b": 4.413, "gamma": 120.0}, "columns": ["element", "x", "y", "height_Å"], "atoms": [["Ba", 0.0, 0.0, -1.972], ["Ca", 0.0, 0.0, 1.972], ["Pt", 0.3333, 0.6667, 0.244], ["Al", 0.6667, 0.3333, 0.246]], "relaxed_in": "r²SCAN+rVV10"}, "bulk_crystal": {"cell": {"a": 4.311, "c": 24.365}, "sites": [["Ba", "3a", 0, 0, 0], ["Ca", "3a", 0, 0, 0.1772], ["Pt", "3a", 0, 0, 0.4339], ["Al", "3a", 0, 0, 0.7647]], "relaxed_in": "r²SCAN+rVV10", "starting_structure": "a calculated one from the Alexandria database"}}, "ground_state": {"method": "r²SCAN+rVV10", "program": "dft", "energy_above_hull_meV_per_atom": 106, "magnetic_order": "ferromagnetic", "kind_of_order_is_decided_in_this_method": false}, "notes_on_the_results": {"notes": ["Those differ slightly, which adds to the error of any difference between the runs, and can by itself fail a check.", "By an estimate from runs of rigid layers, the crystal would gain 0.9 meV/Å² by sliding its layers to another stacking.", "The crystal's moments died in the free layer, and its values are without them. But its runs passed through a lower state on the way, so it may well be magnetic, and no order is given.", "The shortest contact between the crystal's layers is Ba–Ca, which may be partly a chemical bond, unlike those in the van der Waals crystals of our tests.", "The remaining notes are on the crystal's structure and ground state.", "The magnetic order is undecided, since no order with opposed spins was tried. DFT often gives a metal weak moments that the real one lacks, so this one's may not be real."]}, "run_times": {"this_property": ["r²SCAN+rVV10 single point, 5 runs (4 atoms, 1,352 k-points, spin-polarised): 50 to 67 s each on 16 vCPUs, summing to 4.6 min.", "r²SCAN+rVV10 single point, 3 runs (4 atoms, 169 k-points, cell with vacuum): from 25 s to 4.1 min (spin-polarised) on 4 vCPUs (Intel Xeon), summing to 7.4 min.", "r²SCAN+rVV10 relaxation in a fixed cell, with its SCF unconverged (4 atoms, 169 k-points, spin-polarised, cell with vacuum, 2 steps): 7.4 min on 16 vCPUs (Intel Xeon).", "r²SCAN+rVV10 relaxation in a fixed cell, 5 runs (4 atoms, 169 k-points, spin-polarised, cell with vacuum): from 81 s (4 steps) to 2.9 min (5 steps) on 16 vCPUs, summing to 10 min.", "r²SCAN+rVV10 relaxation in a fixed cell (4 atoms, 169 k-points, cell with vacuum, 3 steps): 58 s on 4 vCPUs (Intel Xeon).", "r²SCAN+rVV10 single point with band energies (4 atoms, 169 k-points, bands at 111 k-points, cell with vacuum): 22 s on 16 vCPUs (Intel Xeon).", "Together these used 6.5 vCPU-hours."]}}